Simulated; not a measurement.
{"formula": "Ba4ZrTi3O12", "space_group": "R-3m", "property": "effective masses", "method": {"name": "r²SCAN without spin–orbit coupling or phonons, as the bare bands' conductivity masses, averaged over each edge's carriers at 300 K", "program": "The DFT code and BoltzTraP2 26.3.1", "known_error": "We have no test on bands as narrow as its holes', whose masses depend strongly on the functional, and whose real carriers often hop as small polarons, while in our tests the electrons' masses of 12 semiconductors were 8% off HSE06's."}, "notes": ["A carrier's mass is the harmonic mean over directions.", "The distance to the next band is the least at one k-point, among the states within 0.1 eV of the edge.", "The remaining notes are on the crystal's structure and ground state.", "The gap in r²SCAN is typically 20 to 30% too narrow, by our tests."], "values": {"electron_mass_mₑ": 0.88, "electron_masses_by_direction_mₑ": {"in the ab plane": 0.94, "along c": 0.78}, "electron_density_of_states_mass_mₑ": 0.83, "effective_density_of_conduction_states_at_300_K_per_cm3": 1.9e+19, "conduction_bottom_at": "Γ", "distance_to_the_next_conduction_band_eV": 0.28, "hole_mass_mₑ": 3.4, "hole_masses_by_direction_mₑ": {"in the ab plane": 2.6, "along c": 9.5}, "hole_density_of_states_mass_mₑ": 3.3, "effective_density_of_valence_states_at_300_K_per_cm3": 1.5e+20, "valence_top_at": "Γ", "distance_to_the_next_valence_band_eV": 0.1}, "structure": {"cell": {"a": 5.836, "c": 28.728}, "sites": [["Ba", "6c", 0, 0, 0.1321], ["Ba", "6c", 0, 0, 0.28], ["Zr", "3a", 0, 0, 0], ["Ti", "3b", 0, 0, 0.5], ["Ti", "6c", 0, 0, 0.4076], ["O", "18h", 0.1496, 0.8504, 0.4568], ["O", "18h", 0.1633, 0.8367, 0.6249]], "relaxed_in": "r²SCAN", "starting_structure": "a calculated one from the Open Quantum Materials Database"}, "ground_state": {"method": "r²SCAN", "program": "dft", "energy_above_hull_meV_per_atom": 25, "magnetic_order": "none"}, "run_times": {"this_property": ["r²SCAN single point with band energies (20 atoms, 32 k-points, bands at 28 k-points): 10 s on 4 vCPUs (AMD EPYC).", "r²SCAN single point with band energies, 4 runs (20 atoms, 32 k-points): from 10 s (bands at 44 k-points) to 17 s (bands at 320 k-points) on 16 vCPUs (AMD EPYC), summing to 54 s.", "BoltzTraP2, band interpolation and Boltzmann transport (20 atoms, 9 bands, 134 irreducible k-points): 5 s on 4 vCPUs (Intel Xeon).", "Together these used 15 vCPU-minutes."]}}